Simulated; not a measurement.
{"material": "Ta(110) on AlF₃(01−12) (rhombohedral trifluoride structure)", "family": "metal films on oxides and halides", "design": {"metal": "Ta(110)", "substrate": "AlF3(01-12)"}, "interface": "Ta(110) on AlF₃(01−12) (rhombohedral trifluoride structure)", "metal_structure": "bcc", "model": "A clean film on a clean face, at 0 K. It is strained to a common cell with at least six of its atoms to a layer, and never to a smaller one or a multiple of that, even where the two lattices match, so it usually meets the face at many different sites. The work of adhesion is the work to part them, or twice the metal's surface energy if that is less. The contact angle follows from it by the Young–Dupré equation.", "method": "r²SCAN+rVV10 with PAW at 450 eV, in the DFT code. The learned potential PET-MAD searched for the face's reconstruction and the film's placing, and DFT relaxed the lowest that it found, with the ceramic's lower half held and the film's outer layers rigid. There is no dipole correction. Each material's crystal and surface energy, and an insulator's band edges, were calculated once beforehand, and aren't among this design's timed runs.", "check_against_measurements": {"summary": "The work of adhesion was compared with published wetting, mostly read at second hand (Harding 1970, Ogino 1973, Li 1992, Gladkikh 2015, and others). Nearly all is of liquid drops, whose works were divided by 0.78, the median ratio of the liquids' measured tensions to the calculated surface energies. On 46 pairs, changes were 0.73 J/m² off, against 0.84 for predicting none, but changes of substrate alone were no better than predicting none, and Fe, Co and Ni on silica came out about 1 J/m² too low. So the least change is supported only for a change of metal. A single contact angle, fitted to all pairs, does better, at 0.60. Pairs that reacted in the laboratory were left out, though some are allowed here, such as Ti on MgO. The angle was not scored, and the height and the barrier are unchecked. Three pairs that were found later, on Y₂O₃ and BaTiO₃, were missed by 0.4 to 0.6 J/m², and leave those figures nearly as they are. Only 16 of the listed crystals were compared, so the rest are unchecked, as are films of Sb, Bi and compounds.", "properties": {"work of adhesion": {"bar": "missed, with an error in a change of 0.73 J/m² where at most 0.45 was allowed, and 73% of signs right where 80% were needed", "least_change_taken_as_resolved": "0.8 J/m²"}}, "failed": {"a work of adhesion's change between two substrates": "an error in a change of 0.68 J/m², against a bar of 0.45 and 0.60 for predicting no change"}}, "warnings": ["This face is polar, so half of its outermost plane was moved to the slab's other side. A real one may be compensated otherwise."], "work_of_adhesion_J_per_m2": 1.0, "work_to_part_J_per_m2": 1.0, "work_to_part_before_sides_relax_J_per_m2": 1.73, "work_to_part_by_PET_MAD_J_per_m2": 0.61, "contact_angle_degrees": 130, "metal_surface_energy_J_per_m2": 2.86, "ceramic_surface_energy_mean_of_both_faces_J_per_m2": 1.2, "first_layer_above_highest_ceramic_atom_angstrom": 1.62, "first_layer_to_nearest_ceramic_atom": {"Ta–F": {"least_angstrom": 2.22, "mean_angstrom": 2.57}, "Ta–Al": {"least_angstrom": 3.37, "mean_angstrom": 3.62}}, "in_the_top_angstrom_of_a_cell_of_the_bare_face": "1 F", "area_angstrom2": 48.0, "film_principal_strains": [0.0303, 0.012], "angle_as_laid_between_film_shortest_in_plane_bond_and_face_shortest_repeat_degrees": 34.8, "k_mesh": [5, 3, 1], "electron_barrier_with_HSE06_edges_eV": 3.05, "ceramic_HSE06_gap_on_its_mesh_eV": 10.71, "barrier_range_over_the_middle_atoms_eV": 1.18, "barrier_definition": "The bulk's HSE06 conduction edge, lined up on the electrostatic potential at the slab's middle atoms, less the slab's r²SCAN+rVV10 Fermi level. The range is the span of those atoms' line-ups. That span is between single sites of a thin, relaxed slab, and isn't the mean's error. In 173 test designs the innermost atoms alone moved the mean by at most about 0.25 eV.", "bulk_HSE06_and_r2SCAN_edges_seconds_on_16_CPUs": 45, "crystals": ["AlF₃ is indexed in R-3c, with a = 4.802 Å, c = 12.491 Å, as DFT relaxed it. It started from the Crystallography Open Database's entry 1000467, which PET-MAD relaxed first."], "structure_relaxed_by_PET_MAD": {"cell_angstrom": [[4.802, 0.0, 0.0], [0.0, 10.004, 0.0], [0.0, 0.0, 29.968]], "elements": ["F", "F", "F", "F", "F", "F", "Al", "Al", "Al", "Al", "F", "F", "F", "F", "F", "F", "F", "F", "F", "F", "F", "F", "Al", "Al", "Al", "Al", "F", "F", "F", "F", "F", "F", "F", "F", "F", "F", "F", "F", "Al", "Al", "Al", "Al", "F", "F", "F", "F", "F", "F", "Ta", "Ta", "Ta", "Ta", "Ta", "Ta", "Ta", "Ta", "Ta", "Ta", "Ta", "Ta", "Ta", "Ta", "Ta", "Ta", "Ta", "Ta", "Ta", "Ta", "Ta", "Ta", "Ta", "Ta"], "positions_angstrom": [[2.884, 2.199, 5.5], [2.884, 7.201, 5.5], [1.29, 0.629, 6.813], [1.29, 5.631, 6.813], [0.893, 3.173, 6.856], [0.893, 8.175, 6.856], [0.002, 4.584, 7.382], [0.002, 9.586, 7.382], [2.368, 2.1, 7.082], [2.368, 7.102, 7.082], [3.357, 3.596, 7.564], [3.357, 8.598, 7.564], [3.769, 0.99, 7.54], [3.769, 5.992, 7.54], [1.941, 2.004, 8.924], [1.941, 7.006, 8.924], [0.547, 4.514, 9.027], [0.547, 9.516, 9.027], [3.844, 2.928, 10.357], [3.844, 7.931, 10.357], [3.358, 0.427, 10.357], [3.358, 5.43, 10.357], [2.401, 1.911, 10.707], [2.401, 6.913, 10.707], [0.0, 4.412, 10.707], [0.0, 9.414, 10.707], [1.442, 3.388, 11.095], [1.441, 8.392, 11.094], [0.954, 0.895, 11.085], [0.956, 5.897, 11.084], [4.329, 4.309, 12.44], [4.332, 9.322, 12.45], [2.845, 1.797, 12.482], [2.85, 6.813, 12.488], [1.48, 0.219, 13.967], [1.476, 5.218, 13.935], [0.934, 2.704, 13.938], [0.952, 7.719, 13.936], [4.803, 4.222, 14.135], [4.803, 9.23, 14.145], [2.415, 1.729, 14.256], [2.426, 6.721, 14.274], [3.329, 3.249, 14.475], [3.342, 8.255, 14.502], [3.899, 0.746, 14.514], [3.9, 5.729, 14.482], [0.294, 4.152, 15.921], [0.317, 9.109, 15.925], [1.445, 6.646, 17.64], [3.682, 8.282, 17.58], [1.393, 10.065, 17.571], [3.654, 11.641, 17.619], [1.408, 13.244, 17.578], [3.695, 5.032, 17.574], [1.353, 4.98, 19.759], [3.718, 6.65, 19.785], [1.348, 8.325, 19.756], [3.738, 9.988, 19.754], [1.373, 11.655, 19.821], [3.742, 13.321, 19.753], [1.346, 6.652, 22.137], [3.747, 8.32, 22.137], [1.346, 9.987, 22.137], [3.747, 11.655, 22.137], [1.346, 13.322, 22.137], [3.747, 4.985, 22.137], [1.346, 4.985, 24.468], [3.747, 6.652, 24.468], [1.346, 8.32, 24.468], [3.747, 9.987, 24.468], [1.346, 11.655, 24.468], [3.747, 13.322, 24.468]]}, "structure_relaxed_by_DFT": {"cell_angstrom": [[4.802, 0.0, 0.0], [0.0, 10.004, 0.0], [0.0, 0.0, 29.968]], "elements": ["F", "F", "F", "F", "F", "F", "Al", "Al", "Al", "Al", "F", "F", "F", "F", "F", "F", "F", "F", "F", "F", "F", "F", "Al", "Al", "Al", "Al", "F", "F", "F", "F", "F", "F", "F", "F", "F", "F", "F", "F", "Al", "Al", "Al", "Al", "F", "F", "F", "F", "F", "F", "Ta", "Ta", "Ta", "Ta", "Ta", "Ta", "Ta", "Ta", "Ta", "Ta", "Ta", "Ta", "Ta", "Ta", "Ta", "Ta", "Ta", "Ta", "Ta", "Ta", "Ta", "Ta", "Ta", "Ta"], "positions_angstrom": [[2.884, 2.199, 5.5], [2.884, 7.201, 5.5], [1.29, 0.629, 6.813], [1.29, 5.631, 6.813], [0.893, 3.173, 6.856], [0.893, 8.175, 6.856], [0.002, 4.584, 7.382], [0.002, 9.586, 7.382], [2.368, 2.1, 7.082], [2.368, 7.102, 7.082], [3.357, 3.596, 7.564], [3.357, 8.598, 7.564], [3.769, 0.99, 7.54], [3.769, 5.992, 7.54], [1.941, 2.004, 8.924], [1.941, 7.006, 8.924], [0.547, 4.514, 9.027], [0.547, 9.516, 9.027], [3.844, 2.928, 10.357], [3.844, 7.931, 10.357], [3.358, 0.427, 10.357], [3.358, 5.43, 10.357], [2.401, 1.911, 10.707], [2.401, 6.913, 10.707], [0.0, 4.412, 10.707], [0.0, 9.414, 10.707], [1.447, 3.394, 11.057], [1.442, 8.398, 11.054], [0.948, 0.903, 11.043], [0.948, 5.902, 11.045], [4.342, 4.305, 12.416], [4.349, 9.339, 12.43], [2.814, 1.795, 12.466], [2.816, 6.819, 12.458], [1.455, 0.233, 13.94], [1.463, 5.232, 13.898], [0.934, 2.729, 13.919], [0.934, 7.728, 13.912], [4.793, 4.239, 14.126], [4.788, 9.234, 14.144], [2.392, 1.737, 14.276], [2.406, 6.733, 14.292], [3.329, 3.251, 14.427], [3.318, 8.271, 14.43], [3.88, 0.756, 14.491], [3.887, 5.746, 14.419], [0.272, 4.197, 15.902], [0.274, 9.1, 15.915], [1.463, 6.654, 17.525], [3.675, 8.261, 17.548], [1.444, 10.067, 17.536], [3.658, 11.643, 17.532], [1.45, 13.238, 17.523], [3.682, 5.057, 17.549], [1.353, 4.976, 19.713], [3.721, 6.655, 19.762], [1.352, 8.329, 19.719], [3.757, 9.991, 19.719], [1.388, 11.659, 19.776], [3.758, 13.321, 19.715], [1.353, 6.654, 22.014], [3.754, 8.321, 22.014], [1.353, 9.988, 22.014], [3.754, 11.656, 22.014], [1.353, 13.323, 22.014], [3.754, 4.986, 22.014], [1.353, 4.986, 24.344], [3.754, 6.654, 24.344], [1.353, 8.321, 24.344], [3.754, 9.988, 24.344], [1.353, 11.656, 24.344], [3.754, 13.323, 24.344]]}, "run_times": ["search of a film's placings with PET-MAD (72 atoms): 54 s on 16 vCPUs (AMD EPYC).", "r²SCAN+rVV10 relaxation of a slab, 5 runs (24 to 72 atoms): 32 to 210 s each on 16 vCPUs (AMD EPYC, Intel Xeon).", "r²SCAN+rVV10 levels of a slab (72 atoms): 34 s on 16 vCPUs (AMD EPYC)."]}